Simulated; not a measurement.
{"formula": "CoMnTe2", "space_group": "P-4m2", "property": "relaxed structure and formation energy", "method": {"name": "r²SCAN+rVV10", "program": "dft", "known_error": "On layered crystals in our tests, it missed measured formation enthalpies by 0.08 eV per atom and volumes by 1.9% on average. Its competing phases and elements may have used any of our builds. Put on one zero, their energies agreed within 0.13 meV per atom in nine of ten, but about one magnetic run in fifty ended in another state."}, "notes": ["A learned potential took the relaxation's first steps, and DFT finished it. No distortion of lower symmetry was looked for, except any that an order of spins or orbitals brings, so the crystal may be unstable against one.", "The values with spin–orbit coupling rest on a further run, with no atom moved and the spins started along c. All the others leave it out.", "The hull is built from a list of measured and predicted phases of these elements, in the same method. Most of those were relaxed by a learned potential and then loosely by DFT, which in a few left the potential's cell as it was.", "In our tests the cohesive energies of 22 transition metals missed by 0.4 eV per atom on average, and a compound carries its elements' errors in proportion.", "The states at the Fermi level are averaged over about 0.1 eV.", "Our list of phases has no other structure of this formula, so none was compared.", "r²SCAN+rVV10 can give a metal moments that are too large, or that the real one lacks, and can choose the wrong order.", "r²SCAN puts the magnetic metals Cr, Fe and Co too low in energy beside many of their compounds, so this crystal's energy above the hull may be too high."], "structure": {"cell": {"a": 4.018, "c": 6.288}, "sites": [["Co", "1a", 0, 0, 0], ["Mn", "1b", 0.5, 0.5, 0], ["Te", "2g", 0, 0.5, 0.2718]], "relaxed_in": "r²SCAN+rVV10", "before_relaxation": {"source": "a calculated one from the Alexandria database", "space_group": "P-4m2", "cell": {"a": 3.89, "c": 6.525}, "sites": [["Co", "1a", 0, 0, 0], ["Mn", "1b", 0.5, 0.5, 0], ["Te", "2g", 0, 0.5, 0.2593]]}}, "values": {"formation_energy_eV_per_atom": -0.239, "energy_above_hull_meV_per_atom": 117, "cohesive_energy_eV_per_atom": 3.6, "band_gap_eV": 0.0, "states_at_fermi_level_per_eV_per_atom": 0.34, "unenhanced_sommerfeld_coefficient_mJ_per_K2_per_mol_of_atoms": 0.81, "density_g_per_cm3": 6.04, "volume_Å3_per_atom": 25.38, "magnetic_order": "antiferromagnetic", "kind_of_order_is_decided_in_this_method": true, "net_moment_μB_per_formula_unit": 0.0, "formation_energy_with_spin_orbit_eV_per_atom": -0.233, "band_gap_with_spin_orbit_eV": 0.0, "states_at_fermi_level_with_spin_orbit_per_eV_per_atom": 0.35, "dimensions_of_bonding": 2, "is_polar": false, "nearest_neighbours_Å": {"Co–Te": 2.64, "Mn–Te": 2.64}, "neighbours": {"Co": "4 Te at 2.64 Å and 4 Mn at 2.84 Å [CoTe₄ tetrahedron, angles 99 to 115°]", "Mn": "4 Te at 2.64 Å and 4 Co at 2.84 Å [MnTe₄ tetrahedron, angles 99 to 115°]", "Te": "2 Co at 2.64 Å and 2 Mn at 2.64 Å"}, "lowest_mixture_of_other_formulas": [{"formula": "MnTe", "space_group": "P4/nmm", "share_of_atoms": 0.5, "formation_energy_eV_per_atom": -0.568, "structure_is_from": "our own calculations"}, {"formula": "CoTe2", "space_group": "Pnnm", "share_of_atoms": 0.375, "formation_energy_eV_per_atom": -0.192, "structure_is_from": "the Materials Project"}, {"formula": "Co", "share_of_atoms": 0.125}], "energy_above_that_mixture_meV_per_atom": 117}, "notes_on_the_results": {"notes": ["Through its 4 Te, Co shares edges with 4 Mn, and corners with 4 Co (Co–Te–Co 99°). Through its 4 Te, Mn shares edges with 4 Co, and corners with 4 Mn (Mn–Te–Mn 99°).", "The strongest bonds, judged by their lengths, form layers, and the shortest contact between those is Te–Te at 4.04 Å.", "The formation energy is relative to ferromagnetic fcc Co (lower in r²SCAN+rVV10 than its usual form), antiferromagnetic δ-Mn (lower in r²SCAN+rVV10 than its usual form) and trigonal Te.", "The MnTe in the mixture lies 12 meV per atom below its usual form, which is in space group P6_3/mmc (COD 1537607).", "In its magnetic order, a distortion strains the crystal by up to 2.5% and shifts atoms by up to 0.08 Å, which is averaged out in the structure that is given. Before that averaging, Co has 4 Te (1 at 2.60, 2 at 2.64 and 1 at 2.67 Å)."]}, "run_times": {"relaxation_and_ground_state": ["The learned potential PET-OMat, first guess at the structure, which DFT may not use (4 atoms): 21 s on 4 vCPUs (AMD EPYC).", "r²SCAN+rVV10 single point, 10 runs (spin-polarised): from 9 s (4 atoms, 486 k-points, light settings) to 20 s (8 atoms, 256 k-points, light settings) on 4 vCPUs (AMD EPYC), summing to 2.3 min.", "r²SCAN+rVV10 single point, 15 runs (spin-polarised, light settings): from 8 s (8 atoms, 245 k-points) to 28 s (16 atoms, 128 k-points) on 16 vCPUs (AMD EPYC), summing to 3.8 min.", "r²SCAN+rVV10 relaxation (4 atoms, 392 k-points, spin-polarised, 9 steps): 55 s on 4 vCPUs (AMD EPYC).", "r²SCAN+rVV10 relaxation, 9 runs (spin-polarised): from 14 s (4 atoms, 384 k-points, 8 steps) to 2.9 min (8 atoms, 1,152 k-points, 6 steps) on 16 vCPUs (AMD EPYC), summing to 10 min.", "r²SCAN+rVV10 single point, 3 runs (4 atoms, spin-polarised, light settings): from 32 s (490 k-points) to 37 s (512 k-points) on 4 vCPUs (AMD EPYC), summing to 1.8 min.", "r²SCAN+rVV10 single point with band energies (8 atoms, 1,152 k-points, bands at 324 k-points, spin-polarised): 82 s on 16 vCPUs (AMD EPYC).", "r²SCAN+rVV10 single point with density of states (8 atoms, 96 k-points, 768-point k-mesh for the density of states, spin-polarised): 34 s on 16 vCPUs (AMD EPYC).", "r²SCAN+rVV10+SOC single point with density of states (8 atoms, 96 k-points, 768-point k-mesh for the density of states): 90 s on 16 vCPUs (AMD EPYC).", "Together these used 5.0 vCPU-hours."]}}